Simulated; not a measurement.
{"formula": "ErAu", "space_group": "Pm-3m", "property": "relaxed structure and ground state", "method": {"name": "r²SCANh", "program": "our DFT code", "in_general": "The crystal is relaxed with density functional theory in our DFT code, a plane-wave PAW code, using r²SCANh, a hybrid of r²SCAN with a tenth of exact exchange, with spin. DFT starts from a learned potential's guess (PET-MAD or PET-OMat) where that lies near the starting structure, and from the starting structure too where the guess goes far. A few collinear magnetic orders are tried wherever a moment survives, and the relaxation keeps the starting symmetry unless such an order lowers it. All this is at 0 K, for perfectly ordered crystals, without zero-point energy, spin–orbit coupling, a Hubbard U or long-range dispersion forces. Here r²SCAN relaxes each crystal first and searches its magnetic orders. r²SCANh then relaxes it again on a coarser k-mesh, and its energy is corrected to the usual mesh by the change that r²SCAN shows between the two. That leaves an error of about 2 meV per atom in an insulator, and up to 20 in a metal. Where both functionals give a crystal no moments and a gap of over 0.15 eV, and r²SCAN shows that the coarser mesh displaces its structure, that is corrected in the same way.", "caveats": ["Holding 4f in the core can leave false steps in formation energy against La and Lu, which keep it in the valence. We haven't measured them in r²SCANh. A frozen 4f shell overstates the lanthanides' contraction. In our r²SCAN tests against measured cells, insulators' volumes were typically 2% too large with Pr or Nd and 1 to 2% too small with Dy to Tm, against 0.5% too large with Y, La or Lu.", "Our PAW files hold the 4f electrons of Er in the core, as those of a trivalent ion, so its 4f moments and levels are left out unless a method treats that shell by name."]}, "notes": ["Er is calculated as trivalent, with its 4f electrons held in the core, so their moment and levels are left out. Its PAW file is pslibrary's, regenerated by Quantum ESPRESSO 7.5's atomic code with an added f projector that was set by agreement with VASP.", "Holding 4f in the core can leave false steps in formation energy against La and Lu, which keep it in the valence. We haven't measured them in r²SCANh. A frozen 4f shell overstates the lanthanides' contraction. In our r²SCAN tests against measured cells, insulators' volumes were typically 2% too large with Pr or Nd and 1 to 2% too small with Dy to Tm, against 0.5% too large with Y, La or Lu.", "r²SCANh began from r²SCAN's result, and ran on a coarser k-mesh. Its energy is corrected to the usual mesh by the change that r²SCAN shows between the two, which in a metal leaves it uncertain by 5 to 20 meV per atom."], "values": {"volume_Å3_per_atom": 22.07, "density_g_per_cm3": 13.7, "formation_energy_eV_per_atom": -0.953, "band_gap_eV": 0.0, "magnetic_order_without_4f_moments": "none"}, "structure": {"cell": {"a": 3.534}, "sites": [["Er", "1a", 0, 0, 0], ["Au", "1b", 0.5, 0.5, 0.5]], "relaxed_in": "r²SCANh", "starting_structure": "a measured one from the Crystallography Open Database", "before_relaxation": {"space_group": "Pm-3m", "cell": {"a": 3.535}, "sites": [["Er", "1a", 0, 0, 0], ["Au", "1b", 0.5, 0.5, 0.5]]}}, "measured": ["Measured at an unlisted temperature: a = 3.535 Å (McMasters et al., Journal of the Less Common Metals, 1971; COD 1510124). The relaxed volume is 0.1% smaller."], "notes_on_the_results": {"notes": ["Relaxed ErAu: space group Pm-3m, 2 atoms in the primitive cell, 22.07 Å³ per atom, 13.70 g/cm³", "Neighbours: Er has 8 Au at 3.06 Å and 6 Er at 3.53 Å. Au has 8 Er at 3.06 Å and 6 Au at 3.53 Å.", "Formation energy: −0.953 eV per atom, from hcp Er (space group P6_3/mmc, with weak ferromagnetic 5d moments in r²SCANh) and fcc Au (space group Fm-3m).", "Magnetism: no moments. Er's 4f moment is left out, since its 4f electrons are held in the core. No lower state with moments came from a search in r²SCAN.", "r²SCAN had relaxed the crystal to 22.10 Å³ per atom.", "Band gap (r²SCANh): none, so it is a metal."]}, "run_times": {"this_calculation": ["Our DFT code, r²SCAN single point, 6 runs (2 atoms): from 2 s (256 k-points, spin-polarised) to 5 s (1,372 k-points, spin-polarised, light settings) on 4 vCPUs (AMD EPYC), summing to 18 s.", "Our DFT code, r²SCAN relaxation, 2 runs (2 atoms): 12 s (2,048 k-points, 6 steps) and 13 s (4,394 k-points, 4 steps) on 4 vCPUs (AMD EPYC).", "Our DFT code, r²SCANh relaxation (2 atoms, 11×11×11 k-mesh, 4 steps): 3.5 min on 16 vCPUs (AMD EPYC).", "Together these used 59 vCPU-minutes."]}}